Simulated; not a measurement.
{"formula": "Ga2Se3", "space_group": "P2_1/c", "property": "relaxed structure and formation energy", "method": {"name": "r²SCAN+rVV10", "program": "dft", "known_error": "On layered crystals in our tests, it missed measured formation enthalpies by 0.08 eV per atom and volumes by 1.9% on average. Its competing phases and elements may have used any of our builds. Put on one zero, their energies agreed within 0.13 meV per atom in nine of ten, but about one magnetic run in fifty ended in another state."}, "notes": ["A learned potential took the relaxation's first steps, and DFT finished it. No distortion of lower symmetry was looked for, except any that an order of spins or orbitals brings, so the crystal may be unstable against one.", "The hull is built from a list of measured and predicted phases of these elements, in the same method. Most of those were relaxed by a learned potential and then loosely by DFT, which in a few left the potential's cell as it was.", "A label such as Ga1 counts that element's sites, in the structure's order.", "The formation energy is relative to α-Ga and trigonal Se.", "The gap in r²SCAN+rVV10 is typically 20 to 30% too narrow, by our tests."], "values": {"formation_energy_eV_per_atom": -0.663, "energy_above_hull_meV_per_atom": 31, "cohesive_energy_eV_per_atom": 3.5, "band_gap_eV": 2.02, "gap_is_direct": true, "least_direct_gap_eV": 2.02, "density_g_per_cm3": 4.78, "volume_Å3_per_atom": 26.15, "magnetic_order": "none", "dimensions_of_bonding": 2, "is_polar": false, "nearest_neighbours_Å": {"Ga–Se": 2.34}, "neighbours": {"Ga1, Ga2, Ga3 and Ga4": "4 Se at 2.34 to 2.50 Å [GaSe₄ tetrahedron, angles 99 to 125°]", "Se1, Se3, Se4 and Se6": "3 Ga at 2.42 to 2.50 Å", "Se2 and Se5": "2 Ga at 2.34 to 2.36 Å (80 to 81° apart)"}, "shortest_distances_of_other_pairs_Å": {"Ga–Ga": 3.03}, "lowest_mixture_of_other_formulas": [{"formula": "Ga7Se10", "space_group": "R32", "share_of_atoms": 0.971, "formation_energy_eV_per_atom": -0.69, "structure_is_by_analogy": true}, {"formula": "Se", "share_of_atoms": 0.029}], "energy_above_that_mixture_meV_per_atom": 7}, "measured": ["Measured on Ga2Se3 (β, Cc): band gap 1.96 eV (300 K, indirect, electroabsorption).", "Measured on Ga2Se3 (β, Cc): band gap 2.04 eV (77 K, indirect, electroabsorption).", "Measured on Ga2Se3 (phase not stated): cohesive energy 3.37 eV per atom (heats of formation).", "Measured on Ga2Se3 (phase not stated): formation enthalpy -406 kJ/mol.", "Measured on Ga2Se3 (phase not stated): formation enthalpy -405.85 kJ/mol (298 K).", "Measured on Ga2Se3 (α, sphalerite, F-43m): smallest direct gap 2.1 eV.", "Measured on Ga2Se3 (Cc): volume 24.56 Å³/atom (diffraction)."], "structure": {"cell": {"a": 6.647, "b": 11.974, "c": 13.144, "beta": 90.19}, "sites": [["Ga", "4e", 0.0686, 0.0648, 0.3216], ["Ga", "4e", 0.0837, 0.7501, 0.8152], ["Ga", "4e", 0.4196, 0.0946, 0.6925], ["Ga", "4e", 0.4304, 0.0929, 0.1695], ["Se", "4e", 0.072, 0.0737, 0.1317], ["Se", "4e", 0.0833, 0.737, 0.1373], ["Se", "4e", 0.0926, 0.0964, 0.6023], ["Se", "4e", 0.4123, 0.7427, 0.902], ["Se", "4e", 0.4125, 0.0785, 0.8705], ["Se", "4e", 0.4269, 0.0824, 0.3595]], "relaxed_in": "r²SCAN+rVV10", "before_relaxation": {"source": "a guess, made by putting other elements into a known structure and scaling its cell", "space_group": "P2_1/c", "cell": {"a": 6.671, "b": 12, "c": 13.598, "beta": 90.23}, "sites": [["Ga", "4e", 0.0695, 0.0684, 0.3141], ["Ga", "4e", 0.0806, 0.7492, 0.8081], ["Ga", "4e", 0.4214, 0.0909, 0.6969], ["Ga", "4e", 0.4297, 0.093, 0.1801], ["Se", "4e", 0.0749, 0.0778, 0.133], ["Se", "4e", 0.079, 0.7379, 0.1357], ["Se", "4e", 0.0926, 0.0936, 0.6115], ["Se", "4e", 0.4111, 0.743, 0.8913], ["Se", "4e", 0.4187, 0.0762, 0.8695], ["Se", "4e", 0.4245, 0.0829, 0.361]]}}, "notes_on_the_results": {"notes": ["Through their 4 Se, Ga1 and Ga4 each share edges with 2 Ga, and corners with 3 Ga (Ga–Se–Ga 100 to 106°). Through their 4 Se, Ga2 and Ga3 each share an edge with 1 Ga, and corners with 5 Ga (Ga–Se–Ga 100 to 106°).", "The strongest bonds, judged by their lengths, form layers, and the shortest contact between those is Ga–Se at 3.71 Å.", "The crystal lies 31 meV per atom above another structure of this formula, a measured one (COD 2020137) in space group Cc. That structure has a formation energy of −0.694 eV per atom and 24.6 Å³ per atom, and is listed with 10 atoms in its primitive cell. On its own mesh of k-points, that structure's gap is 1.6 eV in r²SCAN+rVV10.", "No moments survive from a start with parallel spins.", "The band gap is direct, at Γ."]}, "run_times": {"relaxation_and_ground_state": ["The learned potential PET-MAD, first guess at the structure, which DFT may not use (40 atoms): 11 s on 4 vCPUs (Intel Xeon).", "r²SCAN+rVV10 single point (40 atoms, 8 k-points, spin-polarised): 24 s on 16 vCPUs (Intel Xeon).", "r²SCAN+rVV10 relaxation, 2 runs (40 atoms): 65 s (54 k-points, 2 steps) and 69 s (8 k-points, 8 steps) on 16 vCPUs (Intel Xeon).", "r²SCAN+rVV10 single point with band energies, 2 runs (40 atoms, 8 k-points): 22 s (bands at 5 k-points) and 52 s (bands at 46 k-points) on 16 vCPUs (Intel Xeon).", "Together these used 63 vCPU-minutes."]}}